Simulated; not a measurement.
{"formula": "Bi5Al3Cl12", "space_group": "R-3c", "property": "band gap", "method": {"name": "HSE06, without phonons or spin–orbit coupling, but for the values that name the coupling", "program": "dft", "known_error": "In our tests on 56 compounds of Tl, Pb or Bi, HSE06 without spin–orbit coupling missed the measured gap by 0.5 eV on average, and was usually too wide."}, "notes": ["The change that spin–orbit coupling makes to the gap is from HSE06 made self-consistent with it.", "HSE06's band edges weren't searched for again with the coupling, so its gap with that may really be narrower.", "In our tests on 16 gaps under 4 eV, HSE06 with the coupling was 0.2 eV narrower than measured on average, and it can be 1 eV narrower in an ionic crystal.", "Coordinates of k are in the reciprocal axes of the conventional cell."], "caution": "The crystal's structure or ground state is in some doubt; see the notes after the results.", "structure": {"cell": {"a": 11.74, "c": 29.871}, "sites": [["Bi", "12c", 0, 0, 0.1711], ["Bi", "18e", 0.1606, 0, 0.25], ["Al", "18e", 0.5258, 0, 0.25], ["Cl", "36f", 0.0037, 0.4235, 0.1912], ["Cl", "36f", 0.0527, 0.216, 0.4103]], "relaxed_in": "r²SCAN+rVV10", "starting_structure": "a measured one from the Crystallography Open Database"}, "values": {"band_gap_eV": 2.42, "gap_type": "indirect", "valence_top_at": "Γ", "conduction_bottom_at": "zone-boundary point k = (0, 0.5, 1)", "least_direct_gap_eV": 2.47, "least_direct_gap_at": "zone-boundary point k = (0, 0.5, 1)", "band_gap_with_spin_orbit_eV": 1.98, "gap_type_with_spin_orbit": "direct, or nearly so", "least_direct_gap_with_spin_orbit_eV": 1.98}, "ground_state": {"method": "r²SCAN+rVV10", "program": "dft", "energy_above_hull_meV_per_atom": 16, "band_gap_eV": 2.04, "band_gap_with_spin_orbit_eV": 1.64, "magnetic_order": "none"}, "notes_on_the_results": {"notes": ["The remaining notes are on the crystal's structure and ground state.", "The ground state's band edges weren't searched for again with spin–orbit coupling, so its gap with that may be too wide."]}, "run_times": {"this_property": ["HSE06 single point with band energies (40 atoms, 9 k-points, bands at 3 k-points): 51 s on 32 vCPUs (AMD EPYC).", "HSE06 single point (40 atoms, 4 k-points): 14 s on 32 vCPUs (AMD EPYC).", "HSE06+SOC single point (40 atoms, 4 k-points): 71 s on 32 vCPUs (AMD EPYC).", "Together these used 73 vCPU-minutes."]}}